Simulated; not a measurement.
{"formula": "Y4PdAg2Ga", "space_group": "R-3m", "property": "surface energy and work function", "of": {"face": "(1 0 -1 1)", "termination": "half a plane of Pd, with Y at 0.53 Å beneath it as cut"}, "method": {"name": "r²SCAN on a slab", "program": "dft", "known_error": "In our r²SCAN tests, work functions were 0.2 eV too low on average and up to 0.7 (37 faces of 16 crystals), and five elements' mean surface energies within 21% of measurement; compounds' are untested."}, "notes": ["The surface stress is rough: in our test on one face of a metal, it went from 0.8 to 1.9 N/m with the mesh and the thickness.", "The cut leaves half of one plane on each side, and a face that ends in a whole plane can have very different values.", "The cut breaks 14.1 Y–Ag (3.05 to 3.14 Å), 11.8 Y–Y (3.52 to 3.66 Å), 9.4 Y–Pd (3.04 to 3.08 Å), 7.1 Pd–Ag (3.62 Å), 4.7 Ag–Ga (3.54 Å) and 4.7 Y–Ga (3.12 Å) bonds per nm², for the two new faces together.", "The slab is bare and stoichiometric. A learned potential (PET-OMat) chose its cut and starting positions, from which r²SCAN relaxed it. A reconstruction may have been missed, and no other thickness was tried."], "values": {"surface_energy_J_per_m2": 1.27, "work_function_eV": 3.1, "tensile_surface_stress_averaged_over_directions_N_per_m": 0.6, "outer_atoms_move_out_from_slab_middle_A": {"Pd": -0.47}}, "structure": {"cell": {"a": 5.059, "c": 24.832}, "sites": [["Y", "6c", 0, 0, 0.1224], ["Y", "6c", 0, 0, 0.373], ["Pd", "3a", 0, 0, 0], ["Ag", "6c", 0, 0, 0.2469], ["Ga", "3b", 0, 0, 0.5]], "relaxed_in": "r²SCAN", "starting_structure": "a calculated one from the Alexandria database", "slab": {"atoms": 48, "thickness_A": 12.9, "surface_cell": {"a": 5.06, "b": 16.81, "gamma": 90.0}}}, "ground_state": {"method": "r²SCAN", "program": "dft", "energy_above_hull_meV_per_atom": 23, "magnetic_order": "none"}, "notes_on_the_results": {"notes": ["Another cut of this face gives 1.27 J/m², as the mean of its two sides."]}, "run_times": {"this_property": ["The learned potential PET-OMat, first guess at the structure, which DFT may not use (8 atoms): 9 s on 4 vCPUs (AMD EPYC).", "The learned potential PET-OMat, screening and relaxations of candidate slabs, 3 runs (at most 112 atoms): from 33 s (1 face) to 3.9 min (15 faces) on 16 vCPUs, summing to 5.1 min.", "r²SCAN relaxation in a fixed cell, 6 runs (cell with vacuum): from 25 s (16 atoms, 64 k-points, 5 steps) to 2.5 min (32 atoms, 40 k-points, 5 steps) on 16 vCPUs, summing to 9.2 min.", "r²SCAN single point, 10 runs: from 9 s (16 atoms, 121 k-points, cell with vacuum) to 2.8 min (16 atoms, 704 k-points) on 16 vCPUs, summing to 17 min.", "r²SCAN single point (8 atoms, 968 k-points): 53 s on 4 vCPUs (AMD EPYC).", "Together these used 8.4 vCPU-hours.", "These runs were for 6 cuts of its faces together."]}}